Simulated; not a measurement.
{"material": "amorphous Sc₂Zr₂O₇ on monolayer WSe₂", "family": "amorphous insulators on monolayer channels", "design": {"channel": "WSe2", "host": "Sc", "guest": "Zr", "share": 0.5, "nitrogen": 0}, "what": "one periodic stack of amorphous Sc₂Zr₂O₇ and monolayer WSe₂, with two interfaces", "formula": "Sc22W12Zr22H8O81Se24", "method": "A stack is periodic, with one perfect trigonal prismatic sheet of 12 formula units between the two faces of a film of the insulator. The film was melted and quenched alone by the learned potential PET-MAD, with every mass set to 25 u, and four hydrogens on each face, which extra anions balance (two H₂O in an oxide). Restraints kept it within 21 Å, the anions apart, and each hydrogen on an anion near its face. That potential, with D3's dispersion, laid the sheet on the film and set the stack's height. Then r²SCAN+rVV10 relaxed its atoms for up to about eight steps at Γ, and r²SCAN at one other k-point lined up the sheet and the film's middle by the potentials at their atoms. The insulator's edges are medians over 6 cells of the glass alone, which PET-MAD quenched and r²SCAN relaxed. They are from PBE0 with 1/ε∞ of exact exchange, in one snapshot of PET-MAD's zero-point and 300 K vibrations. The sheet is cut from the 2H crystal, as r²SCAN+rVV10 relaxes that. Its edges are the free sheet's in HSE06, each moved as spin–orbit coupling moves r²SCAN's. The code is our DFT code, but for the crystal, the spin–orbit shifts and the glass's ε∞, which are VASP's.", "check_against_measurements": {"summary": "This method failed its check, against 20 barriers for holes by photoemission on MoS₂ and WS₂ of one or more layers. A change of insulator was 1.31 eV off (root mean square), where 0.5 was allowed and predicting no change gives 1.28. The values were 1.0 eV off, and the worst, one each of TiO₂ and ZnO, 2.5 eV. Three changes of channel on silica were 0.95 eV off, against 0.57. Six conduction edges by internal photoemission were from 0.4 eV too low to 1.4 eV too high. These figures are from before hydrogen was tethered to the anions in the melt. The channel's gap, which the barrier for electrons subtracts, is unchecked, as are the density, the permittivity and the bonds.", "properties": {}}, "caveats": ["The barriers rest on the dipoles of the film's faces, which the potential and the assumed amount of hydrogen set, and the standard errors leave that out. The potential feels no long-range field, and nothing keeps a film unpolarised. So a stack's barriers are for the film's middle, between faces whose own can differ by 2 eV. An insulator that is grown on a sheet may meet it quite differently, and its screening of the sheet's gap isn't included.", "A stack has a gap if r²SCAN gives it over 0.3 eV at its one k-point. The others are averaged in, and the mean is unsound if they are the majority.", "By our own rule, a cell is partly crystallised if its cations' strongest Bragg peak is over half a perfect crystal's. Glassy ones have 0.15 to 0.4 of it, and some lie between.", "The hybrid's gaps of these glasses can miss those of real films by about 2 eV either way. Silica's is 9.9 eV against a measured 8.9 (Afanas'ev and Stesmans, 2000).", "The quick quench leaves defects in some films, such as molecules of water, or silicon with under four anions."], "this_stack": {"electron_barrier_ev": 1.746, "hole_barrier_ev": 2.288, "r2scan_gap_at_one_k_point_ev": 2.31}, "mean_of_all_stacks": {"electron_barrier_ev": 1.65, "hole_barrier_ev": 2.384, "percent_with_a_gap": 100.0}, "partly_crystallised": false, "strongest_bragg_peak_of_the_cations": 0.429, "closest_pair_across_without_hydrogen": {"atoms": "Se–O", "angstrom": 3.08}, "hydrogens_on_no_anion": 0, "oxygens_with_two_or_more_hydrogens": 1, "quench_ps": 13.8, "structure_from_learned_potential": {"lattice_angstrom": [[11.424, 0.0, 0.0], [-5.712, 9.894, 0.0], [0.0, 0.0, 25.745]], "sites_fractional": [["W", 0.1697, 0.6731, 0.0586], ["Se", 0.8359, 0.34, 0.994], ["Se", 0.8358, 0.3398, 0.1232], ["W", 0.3372, 0.0069, 0.0583], ["Se", 0.0031, 0.6736, 0.9942], ["Se", 0.0027, 0.6736, 0.1228], ["W", 0.1697, 0.1747, 0.0582], ["Se", 0.8356, 0.8393, 0.9941], ["Se", 0.8359, 0.8403, 0.1227], ["W", 0.3359, 0.5066, 0.059], ["Se", 0.0025, 0.1735, 0.9938], ["Se", 0.0025, 0.1731, 0.1231], ["W", 0.5024, 0.8398, 0.0587], ["Se", 0.1695, 0.5063, 0.9941], ["Se", 0.1687, 0.5065, 0.1235], ["W", 0.5021, 0.3396, 0.0591], ["Se", 0.1697, 0.007, 0.9939], ["Se", 0.1709, 0.0084, 0.1219], ["W", 0.6683, 0.6728, 0.0589], ["Se", 0.3369, 0.3409, 0.994], ["Se", 0.3355, 0.3399, 0.1236], ["W", 0.8357, 0.007, 0.0584], ["Se", 0.5023, 0.673, 0.9942], ["Se", 0.5023, 0.6735, 0.1237], ["W", 0.6691, 0.173, 0.0587], ["Se", 0.3362, 0.8395, 0.9939], ["Se", 0.3357, 0.84, 0.1233], ["W", 0.8356, 0.5062, 0.0587], ["Se", 0.5033, 0.174, 0.9939], ["Se", 0.5029, 0.1731, 0.1235], ["W", 0.0029, 0.8404, 0.0584], ["Se", 0.6682, 0.5061, 0.9947], ["Se", 0.6695, 0.5066, 0.1235], ["W", 0.0026, 0.3398, 0.0587], ["Se", 0.6689, 0.0064, 0.9939], ["Se", 0.6694, 0.0067, 0.1232], ["Zr", 0.626, 0.7691, 0.4885], ["Zr", 0.427, 0.0107, 0.5653], ["O", 0.7955, 0.3364, 0.5386], ["Sc", 0.8862, 0.5389, 0.8191], ["O", 0.7841, 0.6562, 0.7877], ["O", 0.2599, 0.6441, 0.4237], ["O", 0.4973, 0.8281, 0.4645], ["Zr", 0.0616, 0.3199, 0.5413], ["O", 0.1222, 0.0728, 0.7546], ["Sc", 0.0972, 0.442, 0.43], ["O", 0.7621, 0.7343, 0.4526], ["Sc", 0.9327, 0.5767, 0.6806], ["Zr", 0.7979, 0.241, 0.6178], ["Sc", 0.6748, 0.6779, 0.3736], ["O", 0.7792, 0.5626, 0.5461], ["Sc", 0.2929, 0.7401, 0.6485], ["O", 0.8047, 0.7889, 0.3135], ["O", 0.5365, 0.1505, 0.5081], ["O", 0.0805, 0.547, 0.8233], ["O", 0.3242, 0.9382, 0.6467], ["O", 0.0063, 0.5214, 0.3878], ["O", 0.6624, 0.0654, 0.4174], ["O", 0.6128, 0.0589, 0.7647], ["Sc", 0.8512, 0.0624, 0.4244], ["Sc", 0.4105, 0.4501, 0.4781], ["O", 0.7724, 0.0051, 0.6662], ["O", 0.1558, 0.3802, 0.3663], ["O", 0.5004, 0.2078, 0.6025], ["O", 0.4454, 0.6077, 0.5295], ["O", 0.4585, 0.6843, 0.336], ["O", 0.8706, 0.1471, 0.3475], ["Sc", 0.5679, 0.3288, 0.6616], ["O", 0.0085, 0.414, 0.6011], ["O", 0.3923, 0.3333, 0.5402], ["O", 0.4968, 0.1778, 0.3594], ["Zr", 0.7901, 0.2506, 0.747], ["O", 0.896, 0.157, 0.5761], ["O", 0.5071, 0.6084, 0.4263], ["Zr", 0.3087, 0.2663, 0.7245], ["Sc", 0.3149, 0.6965, 0.5003], ["O", 0.5958, 0.7513, 0.7706], ["O", 0.2787, 0.0707, 0.4511], ["O", 0.3643, 0.3225, 0.4118], ["O", 0.0441, 0.1074, 0.404], ["Sc", 0.4111, 0.5005, 0.6031], ["Zr", 0.1099, 0.8967, 0.6278], ["O", 0.1723, 0.041, 0.3284], ["Sc", 0.3677, 0.4816, 0.3584], ["O", 0.9965, 0.6718, 0.4934], ["Zr", 0.1325, 0.8733, 0.4832], ["O", 0.8116, 0.5523, 0.8845], ["O", 0.1046, 0.0707, 0.6497], ["O", 0.2467, 0.6688, 0.2964], ["O", 0.0586, 0.8022, 0.7015], ["O", 0.4844, 0.4428, 0.74], ["O", 0.7761, 0.9718, 0.4918], ["Zr", 0.955, 0.5414, 0.5577], ["O", 0.274, 0.3264, 0.298], ["O", 0.9353, 0.8395, 0.5924], ["O", 0.0166, 0.7029, 0.3149], ["O", 0.3647, 0.3174, 0.6529], ["O", 0.6245, 0.0564, 0.5917], ["O", 0.9239, 0.271, 0.6842], ["O", 0.7059, 0.8763, 0.3852], ["O", 0.132, 0.8407, 0.4058], ["O", 0.2033, 0.3658, 0.4763], ["Zr", 0.5029, 0.8405, 0.3836], ["Zr", 0.679, 0.9311, 0.7398], ["O", 0.3227, 0.5842, 0.6461], ["O", 0.9658, 0.0404, 0.2826], ["O", 0.6114, 0.9856, 0.3154], ["Sc", 0.7445, 0.6697, 0.6086], ["O", 0.5815, 0.4779, 0.6085], ["Zr", 0.4519, 0.018, 0.7147], ["Zr", 0.0027, 0.8687, 0.2968], ["Sc", 0.913, 0.9837, 0.546], ["O", 0.1016, 0.1592, 0.5373], ["Zr", 0.5601, 0.3653, 0.3937], ["O", 0.5055, 0.8725, 0.6865], ["Sc", 0.1674, 0.7005, 0.7694], ["O", 0.294, 0.8589, 0.5113], ["O", 0.6612, 0.21, 0.6842], ["O", 0.9254, 0.2519, 0.4645], ["O", 0.8624, 0.4577, 0.743], ["Zr", 0.9776, 0.1106, 0.7039], ["Zr", 0.6091, 0.8771, 0.6183], ["O", 0.5953, 0.4333, 0.4709], ["O", 0.2036, 0.3602, 0.5984], ["O", 0.0403, 0.7453, 0.8053], ["O", 0.4267, 0.1802, 0.7196], ["Sc", 0.5896, 0.36, 0.546], ["Zr", 0.3007, 0.028, 0.3786], ["Zr", 0.717, 0.2075, 0.475], ["O", 0.7909, 0.3196, 0.8236], ["Zr", 0.0856, 0.1901, 0.3341], ["O", 0.2315, 0.0104, 0.5666], ["Sc", 0.7737, 0.9568, 0.3118], ["O", 0.7707, 0.3397, 0.3071], ["O", 0.4192, 0.814, 0.5833], ["Zr", 0.6363, 0.6304, 0.7276], ["Zr", 0.6861, 0.173, 0.3476], ["Zr", 0.002, 0.8689, 0.761], ["O", 0.7198, 0.3172, 0.4154], ["O", 0.152, 0.3026, 0.7144], ["O", 0.321, 0.878, 0.7597], ["O", 0.698, 0.8051, 0.5657], ["O", 0.3595, 0.89, 0.3654], ["O", 0.8073, 0.4326, 0.6302], ["O", 0.1074, 0.5187, 0.5131], ["O", 0.1336, 0.6008, 0.7004], ["Sc", 0.1726, 0.1657, 0.4638], ["Sc", 0.1661, 0.7049, 0.369], ["Sc", 0.1339, 0.4302, 0.6627], ["O", 0.8569, 0.8995, 0.7324], ["O", 0.7838, 0.6259, 0.6823], ["O", 0.7589, 0.5557, 0.3879], ["Sc", 0.8734, 0.5165, 0.3406], ["O", 0.6062, 0.7014, 0.657], ["Sc", 0.2508, 0.1987, 0.5906], ["O", 0.0277, 0.8563, 0.2226], ["O", 0.0749, 0.6913, 0.6107], ["O", 0.0176, 0.9553, 0.4877], ["O", 0.8598, 0.1164, 0.7641], ["Sc", 0.802, 0.5946, 0.4669], ["O", 0.5422, 0.4848, 0.3407], ["H", 0.2021, 0.611, 0.2673], ["H", 0.3291, 0.2983, 0.2797], ["H", 0.3369, 0.6748, 0.3031], ["H", 0.024, 0.9195, 0.1989], ["H", 0.7513, 0.2652, 0.854], ["H", 0.7547, 0.6681, 0.8216], ["H", 0.0793, 0.4628, 0.8266], ["H", 0.8622, 0.5975, 0.9151]]}, "structure_after_r2scan": {"lattice_angstrom": [[11.424, 0.0, 0.0], [-5.712, 9.894, 0.0], [0.0, 0.0, 25.745]], "sites_fractional": [["W", 0.173, 0.7014, 0.0562], ["Se", 0.8393, 0.3682, 0.9912], ["Se", 0.8395, 0.3685, 0.1213], ["W", 0.3402, 0.0348, 0.0562], ["Se", 0.0065, 0.7019, 0.9917], ["Se", 0.0059, 0.7005, 0.1209], ["W", 0.1729, 0.2024, 0.0561], ["Se", 0.839, 0.8674, 0.9917], ["Se", 0.8395, 0.8685, 0.1214], ["W", 0.3395, 0.5349, 0.0566], ["Se", 0.0057, 0.2016, 0.9913], ["Se", 0.0062, 0.2016, 0.1212], ["W", 0.506, 0.8682, 0.0566], ["Se", 0.1729, 0.5346, 0.9915], ["Se", 0.1725, 0.5348, 0.1213], ["W", 0.5057, 0.368, 0.0567], ["Se", 0.173, 0.035, 0.9915], ["Se", 0.174, 0.0366, 0.1204], ["W", 0.6724, 0.7013, 0.0569], ["Se", 0.34, 0.3688, 0.9915], ["Se", 0.339, 0.3681, 0.1215], ["W", 0.8396, 0.0349, 0.0564], ["Se", 0.5064, 0.7016, 0.9918], ["Se", 0.5058, 0.7016, 0.1216], ["W", 0.6732, 0.2018, 0.0565], ["Se", 0.3399, 0.8682, 0.9914], ["Se", 0.339, 0.868, 0.1214], ["W", 0.8389, 0.5344, 0.0562], ["Se", 0.5066, 0.2021, 0.9916], ["Se", 0.5063, 0.2012, 0.1214], ["W", 0.0061, 0.868, 0.0565], ["Se", 0.6711, 0.5346, 0.992], ["Se", 0.6729, 0.5345, 0.1216], ["W", 0.0057, 0.3681, 0.0563], ["Se", 0.6727, 0.0348, 0.9916], ["Se", 0.6731, 0.035, 0.1214], ["Zr", 0.6205, 0.7583, 0.4873], ["Zr", 0.4235, 0.9972, 0.5691], ["O", 0.787, 0.3264, 0.5391], ["Sc", 0.8923, 0.5362, 0.8202], ["O", 0.7918, 0.6554, 0.7877], ["O", 0.2513, 0.6268, 0.4236], ["O", 0.4899, 0.8146, 0.4628], ["Zr", 0.0583, 0.3105, 0.5418], ["O", 0.1236, 0.0701, 0.7578], ["Sc", 0.0865, 0.4266, 0.43], ["O", 0.7568, 0.7232, 0.4519], ["Sc", 0.9283, 0.5618, 0.6786], ["Zr", 0.7969, 0.2328, 0.6202], ["Sc", 0.6696, 0.666, 0.3727], ["O", 0.7733, 0.5533, 0.5458], ["Sc", 0.3256, 0.741, 0.66], ["O", 0.7999, 0.778, 0.3125], ["O", 0.5291, 0.1348, 0.5102], ["O", 0.0862, 0.5495, 0.8196], ["O", 0.3252, 0.9269, 0.6473], ["O", 0.9973, 0.5092, 0.3876], ["O", 0.6557, 0.0517, 0.4178], ["O", 0.6167, 0.0535, 0.7666], ["Sc", 0.8457, 0.0504, 0.4239], ["Sc", 0.4065, 0.4387, 0.478], ["O", 0.7824, 0.0117, 0.6667], ["O", 0.1517, 0.3688, 0.3673], ["O", 0.4937, 0.1986, 0.6046], ["O", 0.4391, 0.5974, 0.5288], ["O", 0.458, 0.6757, 0.3367], ["O", 0.8647, 0.1379, 0.3478], ["Sc", 0.567, 0.3255, 0.6634], ["O", 0.0036, 0.4081, 0.6018], ["O", 0.3914, 0.3283, 0.5426], ["O", 0.4913, 0.1642, 0.3613], ["Zr", 0.7941, 0.2457, 0.7497], ["O", 0.8925, 0.1481, 0.5759], ["O", 0.5026, 0.5951, 0.4264], ["Zr", 0.3094, 0.2607, 0.7246], ["Sc", 0.3088, 0.6798, 0.4993], ["O", 0.602, 0.7455, 0.7712], ["O", 0.2757, 0.0589, 0.4534], ["O", 0.3581, 0.3086, 0.4125], ["O", 0.0392, 0.0988, 0.4047], ["Sc", 0.4076, 0.4872, 0.602], ["Zr", 0.1081, 0.885, 0.6311], ["O", 0.1665, 0.0289, 0.3305], ["Sc", 0.3627, 0.4716, 0.3584], ["O", 0.9912, 0.6619, 0.4931], ["Zr", 0.1321, 0.8642, 0.4865], ["O", 0.8065, 0.5482, 0.8834], ["O", 0.1118, 0.0644, 0.6536], ["O", 0.2313, 0.6334, 0.2992], ["O", 0.0672, 0.7963, 0.7074], ["O", 0.5003, 0.4341, 0.7342], ["O", 0.7688, 0.9628, 0.4917], ["Zr", 0.9469, 0.5295, 0.5562], ["O", 0.2708, 0.3141, 0.2987], ["O", 0.9355, 0.8468, 0.5959], ["O", 0.0185, 0.6991, 0.3152], ["O", 0.3617, 0.3074, 0.6527], ["O", 0.6254, 0.0538, 0.5932], ["O", 0.9267, 0.2716, 0.6863], ["O", 0.7037, 0.8662, 0.3847], ["O", 0.1331, 0.8292, 0.4093], ["O", 0.1987, 0.3548, 0.4768], ["Zr", 0.5012, 0.8353, 0.382], ["Zr", 0.6854, 0.9254, 0.7405], ["O", 0.3336, 0.573, 0.6511], ["O", 0.9615, 0.0308, 0.2835], ["O", 0.6076, 0.9771, 0.3159], ["Sc", 0.7512, 0.668, 0.6084], ["O", 0.5815, 0.4754, 0.6111], ["Zr", 0.463, 0.0196, 0.7143], ["Zr", 0.9994, 0.8617, 0.2959], ["Sc", 0.9117, 0.9754, 0.5452], ["O", 0.1005, 0.1501, 0.5382], ["Zr", 0.5553, 0.3527, 0.3942], ["O", 0.5218, 0.8735, 0.6868], ["Sc", 0.1584, 0.7016, 0.7642], ["O", 0.2885, 0.8408, 0.5162], ["O", 0.6595, 0.2025, 0.6872], ["O", 0.9194, 0.2399, 0.4653], ["O", 0.8652, 0.4546, 0.7447], ["Zr", 0.9812, 0.1078, 0.705], ["Zr", 0.6236, 0.8788, 0.6174], ["O", 0.59, 0.421, 0.4717], ["O", 0.1996, 0.3525, 0.5991], ["O", 0.0451, 0.7496, 0.8098], ["O", 0.4189, 0.166, 0.7208], ["Sc", 0.5878, 0.3512, 0.5479], ["Zr", 0.2957, 0.0156, 0.3803], ["Zr", 0.709, 0.1901, 0.4775], ["O", 0.8021, 0.3177, 0.8261], ["Zr", 0.0831, 0.1813, 0.3344], ["O", 0.2256, 0.9963, 0.5683], ["Sc", 0.7688, 0.9465, 0.311], ["O", 0.7599, 0.3314, 0.3087], ["O", 0.4292, 0.8075, 0.5888], ["Zr", 0.646, 0.6282, 0.7272], ["Zr", 0.6842, 0.165, 0.3492], ["Zr", 0.0033, 0.867, 0.7642], ["O", 0.712, 0.3019, 0.4183], ["O", 0.1544, 0.2987, 0.7145], ["O", 0.3319, 0.854, 0.7511], ["O", 0.6966, 0.7939, 0.564], ["O", 0.3527, 0.8769, 0.3639], ["O", 0.7913, 0.4149, 0.6315], ["O", 0.1017, 0.5068, 0.5127], ["O", 0.1364, 0.5974, 0.6959], ["Sc", 0.1688, 0.1552, 0.464], ["Sc", 0.1612, 0.6924, 0.3703], ["Sc", 0.1356, 0.4266, 0.6624], ["O", 0.8597, 0.8957, 0.732], ["O", 0.7936, 0.6257, 0.6818], ["O", 0.7537, 0.543, 0.3876], ["Sc", 0.8706, 0.5115, 0.3386], ["O", 0.6286, 0.7164, 0.6596], ["Sc", 0.2487, 0.1864, 0.5916], ["O", 0.0328, 0.8581, 0.2216], ["O", 0.0359, 0.6778, 0.6106], ["O", 0.0143, 0.9448, 0.4876], ["O", 0.8647, 0.1122, 0.7657], ["Sc", 0.7967, 0.5829, 0.4661], ["O", 0.5361, 0.4723, 0.3412], ["H", 0.2151, 0.6539, 0.2646], ["H", 0.3272, 0.2869, 0.2808], ["H", 0.3285, 0.658, 0.3031], ["H", 0.0339, 0.9283, 0.2005], ["H", 0.7652, 0.2658, 0.8573], ["H", 0.7589, 0.6598, 0.822], ["H", 0.0897, 0.4673, 0.8207], ["H", 0.8584, 0.6103, 0.9107]]}, "definitions": "The barrier for holes is the channel's valence edge less the insulator's, and that for electrons is the insulator's conduction edge less the channel's. By our own rule, the glass's valence edge passes over one filled level for every 20 anions, which in oxides usually puts it 0.2 to 0.7 eV under the highest, and with nitrogen can put it further. Its conduction edge passes over up to as many empty levels that are spread over fewer than ten atoms.", "run_times": ["r²SCAN and HSE06 on the channel in our DFT code, 2 runs (3 to 12 atoms): 24 to 45 s each on 16 vCPUs (AMD EPYC, Intel Xeon).", "melt, quench and vibrations of the glass with PET-MAD, 6 runs (99 atoms): 992 to 1,340 s each on 4 vCPUs (Intel Xeon).", "r²SCAN relaxation of the glass in our DFT code, 6 runs (99 atoms): 78 to 622 s each on 16 vCPUs (AMD EPYC, Intel Xeon).", "levels of the glass in our DFT code, once with HSE06 and twice with dielectric-dependent PBE0, 6 runs (99 atoms): 232 to 508 s each on 16 vCPUs (AMD EPYC, Intel Xeon).", "melt and quench of the film with PET-MAD, 16 runs (133 atoms): 1,274 to 2,651 s each on 4 vCPUs (AMD EPYC, Intel Xeon).", "relaxation of the sheet on the film with PET-MAD and D3, 16 runs (169 atoms): 392 to 756 s each on 4 vCPUs (AMD EPYC, Intel Xeon).", "r²SCAN+rVV10 relaxation of the stack in our DFT code, 16 runs (169 atoms): 79 to 287 s each on 16 vCPUs (AMD EPYC, Intel Xeon)."]}